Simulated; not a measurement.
{"formula": "Ti12SnSb3", "space_group": "Pmmm", "property": "relaxed structure and formation energy", "method": {"name": "r²SCAN", "program": "dft", "known_error": "On alloys and other crystals with few anions or none in our tests, it missed measured formation enthalpies by 0.05 eV per atom and volumes by 1.5% on average. Its competing phases and elements may have used any of our builds. Put on one zero, their energies agreed within 0.13 meV per atom in nine of ten, but about one magnetic run in fifty ended in another state."}, "notes": ["A learned potential took the relaxation's first steps, and DFT finished it. No distortion of lower symmetry was looked for, except any that an order of spins or orbitals brings, so the crystal may be unstable against one.", "The values with spin–orbit coupling rest on a further run, with no atom moved and the spins started along c. All the others leave it out.", "The hull is built from a list of measured and predicted phases of these elements, in the same method. Most of those were relaxed by a learned potential and then loosely by DFT, which in a few left the potential's cell as it was.", "In our tests the cohesive energies of 22 transition metals missed by 0.4 eV per atom on average, and a compound carries its elements' errors in proportion.", "The states at the Fermi level are averaged over about 0.1 eV.", "A label such as Ti1 counts that element's sites, in the structure's order.", "The formation energy is relative to ω-Ti (lower in r²SCAN than its usual form), grey Sn and rhombohedral Sb.", "Our list of phases has no other structure of this formula, so none was compared.", "r²SCAN puts grey tin, the reference for Sn, about 0.1 eV per atom too far below white tin, the metal (against the real difference in Mehl et al., arXiv:2010.07168). So a metal's formation energy can be about 0.1 eV too high for each Sn atom, as our fit to measured intermetallics also finds, with a wide scatter. That changes its energy above the hull only where elemental Sn is a competing phase.", "r²SCAN can give a metal moments that are too large, or that the real one lacks, and can choose the wrong order."], "values": {"formation_energy_eV_per_atom": -0.416, "energy_above_hull_meV_per_atom": 3, "cohesive_energy_eV_per_atom": 4.61, "band_gap_eV": 0.0, "states_at_fermi_level_per_eV_per_atom": 0.86, "unenhanced_sommerfeld_coefficient_mJ_per_K2_per_mol_of_atoms": 2.03, "density_g_per_cm3": 6.12, "volume_Å3_per_atom": 17.96, "magnetic_order": "ferromagnetic", "kind_of_order_is_decided_in_this_method": true, "net_moment_μB_per_formula_unit": 10.92, "formation_energy_with_spin_orbit_eV_per_atom": -0.415, "band_gap_with_spin_orbit_eV": 0.0, "states_at_fermi_level_with_spin_orbit_per_eV_per_atom": 0.85, "dimensions_of_bonding": 3, "is_polar": false, "nearest_neighbours_Å": {"Ti–Ti": 2.6, "Ti–Sb": 2.92, "Ti–Sn": 2.92}, "neighbours": {"Ti1 and Ti3": "10 Ti (2 at 2.60 to 2.64 and 8 at 3.21 Å), 2 Sn at 2.92 to 2.93 Å and 2 Sb at 2.93 Å", "Ti2 and Ti4": "10 Ti (2 at 2.61 to 2.63 and 8 at 3.20 Å) and 4 Sb at 2.93 Å", "Ti5": "10 Ti (2 at 2.60 to 2.63 and 8 at 3.20 to 3.21 Å), 3 Sb (1 at 2.92 and 2 at 2.93 Å) and 1 Sn at 2.93 Å", "Sn": "12 Ti (4 at 2.92 and 8 at 2.93 Å) [icosahedron]", "Sb1 and Sb2": "12 Ti at 2.92 to 2.93 Å [icosahedron]"}, "lowest_mixture_of_other_formulas": [{"formula": "Ti3Sb", "space_group": "Pm-3n", "share_of_atoms": 0.75, "formation_energy_eV_per_atom": -0.444, "structure_is_from": "the Materials Project"}, {"formula": "Ti3Sn", "space_group": "Pm-3n", "share_of_atoms": 0.25, "formation_energy_eV_per_atom": -0.344, "structure_is_by_analogy": true}], "energy_above_that_mixture_meV_per_atom": 3}, "structure": {"cell": {"a": 5.235, "b": 5.243, "c": 10.47}, "sites": [["Ti", "2m", 0, 0.2518, 0], ["Ti", "2n", 0, 0.2496, 0.5], ["Ti", "2s", 0.5, 0, 0.1252], ["Ti", "2s", 0.5, 0, 0.3753], ["Ti", "4x", 0.2513, 0.5, 0.2509], ["Sn", "1f", 0.5, 0.5, 0], ["Sb", "1h", 0.5, 0.5, 0.5], ["Sb", "2q", 0, 0, 0.2501]], "relaxed_in": "r²SCAN", "before_relaxation": {"source": "a calculated one from the Alexandria database", "space_group": "Pmmm", "cell": {"a": 5.211, "b": 5.215, "c": 10.455}, "sites": [["Ti", "2m", 0, 0.2494, 0], ["Ti", "2n", 0, 0.2492, 0.5], ["Ti", "2s", 0.5, 0, 0.1234], ["Ti", "2s", 0.5, 0, 0.3738], ["Ti", "4x", 0.251, 0.5, 0.2511], ["Sn", "1f", 0.5, 0.5, 0], ["Sb", "1h", 0.5, 0.5, 0.5], ["Sb", "2q", 0, 0, 0.2504]]}}, "notes_on_the_results": {"notes": ["The relaxed crystal is itself among the listed phases, one from Alexandria."]}, "run_times": {"relaxation_and_ground_state": ["The learned potential PET-MAD, first guess at the structure, which DFT may not use (16 atoms): 14 s on 4 vCPUs (AMD EPYC).", "r²SCAN single point, 2 runs (16 atoms): 21 s (180 k-points, light settings) and 26 s (36 k-points, spin-polarised) on 4 vCPUs (AMD EPYC).", "r²SCAN single point, 48 runs (spin-polarised): from 12 s (16 atoms, 160 k-points, light settings) to 4.4 min (16 atoms, 180 k-points, light settings) on 16 vCPUs, summing to 45 min.", "r²SCAN relaxation, 4 runs (spin-polarised): from 37 s (16 atoms, 144 k-points, 5 steps) to 3.1 min (32 atoms, 64 k-points, 6 steps) on 16 vCPUs (AMD EPYC), summing to 8.0 min.", "r²SCAN single point, 3 runs (16 atoms, 180 k-points, spin-polarised, light settings): 4.2 to 5.6 min each on 16 vCPUs (AMD EPYC), summing to 15 min.", "r²SCAN single point with band energies (16 atoms, 320 k-points, bands at 170 k-points, spin-polarised): 58 s on 16 vCPUs (AMD EPYC).", "r²SCAN single point with density of states (16 atoms, 64 k-points, 512-point k-mesh for the density of states, spin-polarised): 28 s on 16 vCPUs (AMD EPYC).", "r²SCAN+SOC single point with density of states (16 atoms, 64 k-points, 512-point k-mesh for the density of states): 72 s on 16 vCPUs (AMD EPYC).", "Together these used 19 vCPU-hours."]}}